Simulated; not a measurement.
{"formula": "GeTeSe", "space_group": "P2_1/m", "property": "band gap", "method": {"name": "HSE06, without phonons or spin–orbit coupling, but for the values that name the coupling", "program": "dft", "known_error": "In our tests HSE06 closed several narrow gaps, of up to 0.3 eV, and an optical one of 0.75 eV. A zero can also be false where the real crystal has a lower symmetry."}, "notes": ["The calculation keeps the crystal's symmetry, so it could miss a gap that needs orbitals or charges to order, or atoms to pair.", "The change that spin–orbit coupling makes to the gap is from HSE06 made self-consistent with it.", "A gap that the coupling opens usually lies between inverted bands.", "The remaining notes are on the crystal's structure and ground state.", "The ground state's two gaps alone don't show whether spin–orbit coupling has inverted the bands."], "caution": "The crystal's structure or ground state is in some doubt; see the notes after the results.", "values": {"band_gap_eV": 0.0, "band_gap_with_spin_orbit_eV": 0.2}, "structure": {"cell": {"a": 6.132, "b": 3.897, "c": 6.969, "beta": 104.24}, "sites": [["Ge", "2e", 0.0153, 0.25, 0.209], ["Te", "2e", 0.6765, 0.25, 0.5243], ["Se", "2e", 0.2391, 0.25, 0.9495]], "relaxed_in": "r²SCAN+rVV10", "starting_structure": "a calculated one from the Alexandria database"}, "ground_state": {"method": "r²SCAN+rVV10", "program": "dft", "energy_above_hull_meV_per_atom": 76, "band_gap_eV": 0.0, "band_gap_with_spin_orbit_eV": 0.13, "magnetic_order": "none"}, "notes_on_the_results": {"notes": ["The bands touch, cross or nearly do, so any gap is under 0.05 eV.", "The band edges aren't followed once the gap has closed, so how far the bands overlap or have crossed is unknown.", "The remaining notes are on the crystal's structure and ground state.", "The ground state's bands, in r²SCAN+rVV10, touch or overlap only slightly, and that functional can close a real gap."]}, "run_times": {"this_property": ["HSE06 single point with band energies (6 atoms, 96 k-points, bands at 9 k-points): 2.0 min on 16 vCPUs (AMD EPYC).", "HSE06+SOC single point with band energies, 5 runs (6 atoms, 96 k-points): from 2.2 min (bands at 2 k-points) to 3.7 min (bands at 10 k-points) on 16 vCPUs (AMD EPYC), summing to 15 min.", "Together these used 4.6 vCPU-hours."]}}